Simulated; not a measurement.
{"formula": "La3ONSe2", "space_group": "C2/m", "property": "surface energy and band edges", "of": {"face": "(0 0 1)", "termination": "Se, with La at 1.88 Å beneath it as cut"}, "method": {"name": "r²SCAN on a slab, with HSE06 for the band edges that are marked so", "program": "dft", "known_error": "In our tests on ten faces, ionisation energies were on average 0.4 eV off in HSE06 and 0.8 in r²SCAN, and up to 1.1 and 1.7 too low (MgO), and seven faces' affinities 0.3 and 0.4 eV off on average, and up to 0.9 and 1.2; the surface energy is untested."}, "notes": ["The band edges are the crystal's own, and leave out the face's states in the gap.", "The cut isn't flat, but goes round some atoms.", "The cut breaks 17.8 La–Se (3.27 to 3.37 Å) bonds per nm², for the two new faces together.", "The slab is bare and stoichiometric. A learned potential (PET-OMat) chose its cut and starting positions, from which r²SCAN relaxed it, with its middle held. A reconstruction may have been missed.", "The remaining notes are on the crystal's structure and ground state.", "The gap in r²SCAN is typically 20 to 30% too narrow, by our tests."], "caution": "Some of these results are doubtful; see the notes after them.", "values": {"surface_energy_J_per_m2": 0.52, "ionisation_energy_eV": 5.52, "electron_affinity_eV": 3.34, "ionisation_energy_hse06_eV": 5.89, "electron_affinity_hse06_eV": 3.2, "gap_at_face_eV": 2.07, "filled_surface_states_above_valence_top_eV": 0.11, "tensile_surface_stress_averaged_over_directions_N_per_m": -0.5, "outer_atoms_move_out_from_slab_middle_A": {"Se": -0.7}}, "structure": {"cell": {"a": 16.218, "b": 4.165, "c": 10.097, "beta": 94.52}, "sites": [["La", "4i", 0.0327, 0, 0.2713], ["La", "4i", 0.2044, 0, 0.6738], ["La", "4i", 0.388, 0, 0.047], ["O", "4i", 0.4721, 0, 0.8539], ["N", "4i", 0.1047, 0, 0.8165], ["Se", "4i", 0.206, 0, 0.1553], ["Se", "4i", 0.3784, 0, 0.5126]], "relaxed_in": "r²SCAN", "starting_structure": "a calculated one, made by putting other elements into a structure from the Materials Project or the Crystallography Open Database and relaxing it with the learned potential PET-OMat", "slab": {"atoms": 42, "thickness_A": 30.2, "surface_cell": {"a": 4.16, "b": 8.37, "gamma": 104.4}}}, "ground_state": {"method": "r²SCAN", "program": "dft", "energy_above_hull_meV_per_atom": 6, "magnetic_order": "none"}, "notes_on_the_results": {"notes": ["Relaxing moves Se atoms by up to 1.2 Å, so the values are of a face that has rearranged, and may no longer end as it was cut."]}, "run_times": {"this_property": ["The learned potential PET-OMat, first guess at the structure, which DFT may not use (14 atoms): 10 s on 4 vCPUs (AMD EPYC).", "The learned potential PET-OMat, screening and relaxations of candidate slabs, 3 runs (at most 128 atoms): from 29 s (1 face) to 6.9 min (16 faces) on 16 vCPUs (AMD EPYC), summing to 8.0 min.", "r²SCAN relaxation in a fixed cell, 6 runs (cell with vacuum): from 21 s (28 atoms, 8 k-points, 4 steps) to 82 s (112 atoms, 2 k-points, 8 steps) on 16 vCPUs (AMD EPYC), summing to 4.1 min.", "r²SCAN single point, 6 runs: from 19 s (14 atoms, 40 k-points) to 36 s (28 atoms, 10 k-points, cell with vacuum) on 4 vCPUs (AMD EPYC), summing to 2.6 min.", "r²SCAN single point, 6 runs (cell with vacuum): from 19 s (28 atoms, 15 k-points) to 86 s (112 atoms, 4 k-points) on 16 vCPUs (AMD EPYC), summing to 3.7 min.", "r²SCAN single point with band energies, 3 runs (cell with vacuum): from 59 s (42 atoms, 15 k-points, bands at 32 k-points) to 3.6 min (112 atoms, 4 k-points, bands at 14 k-points) on 16 vCPUs (AMD EPYC), summing to 5.8 min.", "r²SCAN single point with band energies, 2 runs (14 atoms, bands at 1 k-point): 14 s (36 k-points) and 15 s (24 k-points) on 4 vCPUs (AMD EPYC).", "HSE06 single point with band energies (14 atoms, 36 k-points, bands at 3 k-points): 28 s on 16 vCPUs (AMD EPYC).", "HSE06 single point, 3 runs (cell with vacuum): from 30 s (28 atoms, 3 k-points) to 2.8 min (70 atoms, 2 k-points) on 16 vCPUs (AMD EPYC), summing to 4.3 min.", "Together these used 7.2 vCPU-hours.", "These runs were for 3 cuts of its faces together."]}}